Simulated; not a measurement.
{"formula": "KSiF5", "space_group": "Imm2", "property": "relaxed structure and formation energy", "method": {"name": "r²SCAN", "program": "dft", "known_error": "On oxides and halides in our tests, it missed measured formation enthalpies by 0.07 eV per atom and volumes by 1% on average. Its competing phases and elements may have used any of our builds. Put on one zero, their energies agreed within 0.13 meV per atom in nine of ten, but about one magnetic run in fifty ended in another state."}, "notes": ["A learned potential took the relaxation's first steps, and DFT finished it. No distortion of lower symmetry was looked for, except any that an order of spins or orbitals brings, so the crystal may be unstable against one.", "The hull is built from a list of measured and predicted phases of these elements, in the same method. Most of those were relaxed by a learned potential and then loosely by DFT, which in a few left the potential's cell as it was.", "A label such as F1 counts that element's sites, in the structure's order.", "The formation energy is relative to bcc K, diamond Si and F₂ molecules.", "Our list of phases has no other structure of this formula, so none was compared.", "The gap of a halide in r²SCAN is typically 25 to 35% too narrow, by our tests."], "structure": {"cell": {"a": 6.242, "b": 8.202, "c": 4.576}, "sites": [["K", "2a", 0, 0, 0], ["Si", "2b", 0, 0.5, 0.0197], ["F", "2b", 0, 0.5, 0.3718], ["F", "4c", 0.2326, 0, 0.5008], ["F", "4d", 0, 0.3179, 0.8811]], "relaxed_in": "r²SCAN", "before_relaxation": {"source": "a calculated one from the Alexandria database", "space_group": "Imm2", "cell": {"a": 6.344, "b": 8.288, "c": 4.699}, "sites": [["K", "2a", 0, 0, 0], ["Si", "2b", 0, 0.5, 0.0185], ["F", "2b", 0, 0.5, 0.3657], ["F", "4c", 0.2333, 0, 0.5008], ["F", "4d", 0, 0.3181, 0.8783]]}}, "values": {"formation_energy_eV_per_atom": -3.37, "energy_above_hull_meV_per_atom": 35, "cohesive_energy_eV_per_atom": 4.79, "band_gap_eV": 7.66, "gap_is_direct": true, "least_direct_gap_eV": 7.66, "density_g_per_cm3": 2.3, "volume_Å3_per_atom": 16.74, "magnetic_order": "none", "dimensions_of_bonding": 3, "is_polar": true, "nearest_neighbours_Å": {"Si–F": 1.61, "K–F": 2.66}, "neighbours": {"K": "8 F (2 at 2.66, 4 at 2.71 and 2 at 3.18 Å) [distorted KF₈ hexagonal bipyramid]", "Si": "5 F (1 at 1.61, 2 at 1.62 and 2 at 1.67 Å) [SiF₅ trigonal bipyramid]", "F1": "1 Si at 1.61 Å and 2 K at 3.18 Å", "F2": "1 Si at 1.67 Å and 2 K at 2.71 Å", "F3": "1 Si at 1.62 Å and 1 K at 2.66 Å"}, "shortest_distances_of_other_pairs_Å": {"K–Si": 3.82}, "lowest_mixture_of_other_formulas": [{"formula": "K2SiF6", "space_group": "P6_3mc", "share_of_atoms": 0.643, "formation_energy_eV_per_atom": -3.418, "structure_is_from": "the Materials Project"}, {"formula": "SiF4", "space_group": "I-43m", "share_of_atoms": 0.357, "formation_energy_eV_per_atom": -3.381, "structure_is_from": "the Materials Project"}], "energy_above_that_mixture_meV_per_atom": 35}, "notes_on_the_results": {"notes": ["The relaxed crystal is itself among the listed phases, one from Alexandria.", "No moments survive from a start with parallel spins.", "The band gap is direct, at Γ."]}, "run_times": {"relaxation_and_ground_state": ["The learned potential PET-MAD, first guess at the structure, which DFT may not use (7 atoms): 16 s on 4 vCPUs (AMD EPYC).", "r²SCAN single point, 2 runs (7 atoms): 4 s (75 k-points, spin-polarised) and 8 s (360 k-points) on 4 vCPUs (AMD EPYC 9R45).", "r²SCAN relaxation (7 atoms, 75 k-points, 5 steps): 5 s on 4 vCPUs (Intel Xeon 6975P-C).", "r²SCAN single point with band energies, 2 runs (7 atoms, 75 k-points): 7 s (bands at 4 k-points) and 11 s (bands at 102 k-points) on 4 vCPUs (Intel Xeon 6975P-C).", "Together these used 3.4 vCPU-minutes."]}}